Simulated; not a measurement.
{"series": "Rh adatoms at steps of Ni", "what_changes": "the step", "about": "These values are gathered from the members' own records, and the series may have further members that aren't given here. A pair of members is compared in the methods that have both. The methods disagree on it if two put it in opposite orders, each by more than any stated margin, and it's otherwise too close to tell if one is within that margin. Signs are counted likewise. A percentage is null where the mean size is within the margin. Agreement between methods doesn't show that they're right.", "quantities": [{"quantity": "barrier for hopping along the step's foot, in eV", "methods_and_checks": ["Plane-wave PAW in the DFT code. Sites and paths were searched on a learned potential that was corrected to each member's first method, and were converged in every semilocal one, while any hybrid's values are single points. The steps lie only four to six rows apart, and wider terraces weren't tried. That, the slab's thinness and its k-mesh can each move a small value by a large part of itself. A barrier for hopping is the highest saddle on the lowest route that was found from the adatom's lowest site to a copy of it, less that site's energy. Against 5 measured barriers along steps, r²SCAN+rVV10's median error is 35% (0.27 eV), and against 10 measured Ehrlich–Schwoebel barriers it is 0.15 eV (120% of their mean size), with 0.68 eV the worst. PBEsol's are 39% and 136%, and RPBE's 30% and 98%. Always guessing the median measured value would err by 18% and 0.05 eV (44%), so both miss our marks. It was noticed afterwards that one measured descent probably counts from a trap at the step's brink. Counted so, r²SCAN+rVV10's median error falls to 0.10 eV (85%), which still misses. Real steps have kinks, at which descent can be easier."], "members": [{"member": "a B step (with a triangular microfacet) of Ni(111)", "note": "Its own record lists a doubt, and the adatom is only metastable on the surface.", "RPBE": 0.425, "r²SCAN+rVV10": 0.484}, {"member": "a close-packed step of Ni(100)", "RPBE": 0.445, "r²SCAN+rVV10": 0.559}, {"member": "an A step (with a square microfacet) of Ni(111)", "RPBE": 0.51, "r²SCAN+rVV10": 0.581}], "agreement": {"margin": 0.02, "r²SCAN+rVV10 against RPBE": {"on_each_member's_sign": {"agree": 3, "disagree": 0}, "on_each_pair's_order": {"agree": 2, "disagree": 0, "too_close_to_tell": 1}, "mean_difference": 0.0813, "mean_absolute_difference_as_percent_of_the_mean_size": 17.7, "mean_absolute_difference_in_changes_between_members_as_percent_of_their_mean_size": 64.7}}}, {"quantity": "Ehrlich–Schwoebel barrier, by a hop, in eV", "methods_and_checks": ["Plane-wave PAW in the DFT code. Sites and paths were searched on a learned potential that was corrected to each member's first method, and were converged in every semilocal one, while any hybrid's values are single points. The steps lie only four to six rows apart, and wider terraces weren't tried. That, the slab's thinness and its k-mesh can each move a small value by a large part of itself. An Ehrlich–Schwoebel barrier is the descent's saddle less that of the terrace's hop. Against 5 measured barriers along steps, r²SCAN+rVV10's median error is 35% (0.27 eV), and against 10 measured Ehrlich–Schwoebel barriers it is 0.15 eV (120% of their mean size), with 0.68 eV the worst. PBEsol's are 39% and 136%, and RPBE's 30% and 98%. Always guessing the median measured value would err by 18% and 0.05 eV (44%), so both miss our marks. It was noticed afterwards that one measured descent probably counts from a trap at the step's brink. Counted so, r²SCAN+rVV10's median error falls to 0.10 eV (85%), which still misses. Real steps have kinks, at which descent can be easier."], "members": [{"member": "a B step (with a triangular microfacet) of Ni(111)", "note": "Its own record lists a doubt, and the adatom is only metastable on the surface.", "RPBE": 0.598, "r²SCAN+rVV10": 0.661}, {"member": "a close-packed step of Ni(100)", "RPBE": 0.373, "r²SCAN+rVV10": 0.693}, {"member": "an A step (with a square microfacet) of Ni(111)", "RPBE": 0.558, "r²SCAN+rVV10": 0.625}], "agreement": {"margin": 0.02, "r²SCAN+rVV10 against RPBE": {"on_each_member's_sign": {"agree": 3, "disagree": 0}, "on_each_pair's_order": {"agree": 1, "disagree": 2}, "mean_difference": 0.15, "mean_absolute_difference_as_percent_of_the_mean_size": 29.4, "mean_absolute_difference_in_changes_between_members_as_percent_of_their_mean_size": 114.2}}}, {"quantity": "Ehrlich–Schwoebel barrier, by exchange, in eV", "methods_and_checks": ["Plane-wave PAW in the DFT code. Sites and paths were searched on a learned potential that was corrected to each member's first method, and were converged in every semilocal one, while any hybrid's values are single points. The steps lie only four to six rows apart, and wider terraces weren't tried. That, the slab's thinness and its k-mesh can each move a small value by a large part of itself. An Ehrlich–Schwoebel barrier is the descent's saddle less that of the terrace's hop. Against 5 measured barriers along steps, r²SCAN+rVV10's median error is 35% (0.27 eV), and against 10 measured Ehrlich–Schwoebel barriers it is 0.15 eV (120% of their mean size), with 0.68 eV the worst. PBEsol's are 39% and 136%, and RPBE's 30% and 98%. Always guessing the median measured value would err by 18% and 0.05 eV (44%), so both miss our marks. It was noticed afterwards that one measured descent probably counts from a trap at the step's brink. Counted so, r²SCAN+rVV10's median error falls to 0.10 eV (85%), which still misses. Real steps have kinks, at which descent can be easier."], "members": [{"member": "a B step (with a triangular microfacet) of Ni(111)", "note": "Its own record lists a doubt, and the adatom is only metastable on the surface.", "RPBE": -0.046, "r²SCAN+rVV10": -0.055}, {"member": "a close-packed step of Ni(100)", "RPBE": -0.096, "r²SCAN+rVV10": -0.002}, {"member": "an A step (with a square microfacet) of Ni(111)", "RPBE": 0.057, "r²SCAN+rVV10": 0.037}], "agreement": {"margin": 0.02, "r²SCAN+rVV10 against RPBE": {"on_each_member's_sign": {"agree": 2, "disagree": 0, "too_close_to_tell": 1}, "on_each_pair's_order": {"agree": 2, "disagree": 1}, "mean_difference": 0.0217, "mean_absolute_difference_as_percent_of_the_mean_size": 61.8, "mean_absolute_difference_in_changes_between_members_as_percent_of_their_mean_size": 74.5}}}, {"quantity": "energy at the step's foot, from the terrace, in eV", "methods_and_checks": ["Plane-wave PAW in the DFT code. Sites and paths were searched on a learned potential that was corrected to each member's first method, and were converged in every semilocal one, while any hybrid's values are single points. The steps lie only four to six rows apart, and wider terraces weren't tried. That, the slab's thinness and its k-mesh can each move a small value by a large part of itself. It is negative where the step's foot binds the adatom more strongly than the terrace does. It wasn't checked against measurements."], "members": [{"member": "a B step (with a triangular microfacet) of Ni(111)", "note": "Its own record lists a doubt, and the adatom is only metastable on the surface.", "RPBE": -0.928, "r²SCAN+rVV10": -1.221}, {"member": "a close-packed step of Ni(100)", "RPBE": -0.365, "r²SCAN+rVV10": -0.375}, {"member": "an A step (with a square microfacet) of Ni(111)", "RPBE": -1.065, "r²SCAN+rVV10": -1.312}], "agreement": {"margin": 0.02, "r²SCAN+rVV10 against RPBE": {"on_each_member's_sign": {"agree": 3, "disagree": 0}, "on_each_pair's_order": {"agree": 3, "disagree": 0}, "mean_difference": -0.183, "mean_absolute_difference_as_percent_of_the_mean_size": 23.3, "mean_absolute_difference_in_changes_between_members_as_percent_of_their_mean_size": 40.4}}}, {"quantity": "adsorption energy at the step's foot, in eV", "methods_and_checks": ["Plane-wave PAW in the DFT code. Sites and paths were searched on a learned potential that was corrected to each member's first method, and were converged in every semilocal one, while any hybrid's values are single points. The steps lie only four to six rows apart, and wider terraces weren't tried. That, the slab's thinness and its k-mesh can each move a small value by a large part of itself. An adsorption energy is from the clean slab and the free atom, and is negative where the atom binds. Against 26 measured adsorption energies of metal atoms, nearly all on metals, r²SCAN+rVV10's median error is 26% (0.53 eV; always guessing the measured median gives 15%), and it binds too strongly in 21. That misses our mark of 10%."], "members": [{"member": "a B step (with a triangular microfacet) of Ni(111)", "note": "Its own record lists a doubt, and the adatom is only metastable on the surface.", "RPBE": -4.491, "r²SCAN+rVV10": -5.258}, {"member": "a close-packed step of Ni(100)", "RPBE": -4.617, "r²SCAN+rVV10": -5.363}, {"member": "an A step (with a square microfacet) of Ni(111)", "RPBE": -4.626, "r²SCAN+rVV10": -5.412}], "agreement": {"margin": 0.02, "r²SCAN+rVV10 against RPBE": {"on_each_member's_sign": {"agree": 3, "disagree": 0}, "on_each_pair's_order": {"agree": 2, "disagree": 0, "too_close_to_tell": 1}, "mean_difference": -0.766, "mean_absolute_difference_as_percent_of_the_mean_size": 16.7, "mean_absolute_difference_in_changes_between_members_as_percent_of_their_mean_size": 29.6}}}]}